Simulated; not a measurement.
{"material": "amorphous SiO₂/largely crystalline HfO₂ with an oxide layer of 75% Sc and 25% V", "family": "dipole layers between amorphous silica and largely crystalline hafnia", "design": {"dopant": "V", "codopant": "Sc", "share": 75}, "added_cations_1e14_per_cm2": {"Sc": 5.44, "V": 1.81}, "method": "Learned potentials made this structure. NEP89 quenched the two films, and PET-MAD relaxed them, and then, with every mass set to 25 u, melted the middle of the stack at 5000 K, held it at 3200 K for 4.5 ps, cooled it to 1400 K in 9 ps and then to 100 K, and relaxed it. r²SCAN at 500 eV (PAW, Γ point, dipole correction) then relaxed it for up to 12 steps, towards 0.12 eV/Å. Atoms tagged 0 stayed where the potentials put them, and those tagged 2 moved as one body. The undoped stacks' and crystalline oxides' values were calculated beforehand in the DFT code, with the same PAW files. A threshold shift is the vacuum step of a blank, which is the same stack with a layer of HfO₂, less this stack's.", "check_against_measurements": "This method missed its check: for six elements, differences between mean shifts were 0.32 V off, where 0.25 was allowed and predicting no change gives 0.44. That supports a large change's direction, and not its size. The other quantities are unchecked. Measured with Sc alone, in other stacks: −0.05 V for a whole film of its oxide, with fixed charge taken out (Adachi et al., ECS Transactions 11(4), 157, 2007). No measured shift was compared for V.", "limits": "There is no silicon channel, gate metal or fixed charge, and the layer was put at the interface by hand. The potentials have no explicit long-range electrostatics. PET-MAD's energies favour large dipoles more than r²SCAN's do, so it probably exaggerates differences between layers. The slab's free faces can set its gap. The melt's height is fixed by an assumed volume for each oxide, which the added thickness mostly repeats.", "note": "This is one small glass. Its step scatters from glass to glass by 0.6 to 1.2 V, depending on the layer, so only the mean of many is a prediction. A state's shares are as the DFT code divides it among the atoms, and another division would give other shares.", "zero_of_the_shifts": "The blank only adds HfO₂ to HfO₂, which should shift nothing, yet its vacuum step lies 0.26 ± 0.05 V from that of the stack with no layer, for an unknown cause. So the zero of these shifts is unsure by about that much, and those from the blank were mostly more negative than the measured ones. This layer's mean shift is negative from the blank and positive from the stack with no layer, so the calculation doesn't show which way it moves a threshold.", "threshold_shift_of_all_cells_V": {"mean": -0.195, "standard_error": 0.083, "cells": 126, "mean_from_the_stack_with_no_layer": 0.074}, "r2SCAN": {"vacuum_step_hafnia_less_silica_eV": -1.454, "slab_gap_eV": 2.615, "highest_filled_state_shares": {"O": 0.95, "Si": 0.01, "Hf": 0.02, "Sc": 0.02, "V": 0.0}, "lowest_empty_state_shares": {"O": 0.28, "Si": 0.0, "Hf": 0.03, "Sc": 0.01, "V": 0.68}, "threshold_shift_V": 0.4, "largest_force_left_eV_per_angstrom": 1.244, "dopants": {"Sc": {"effective_coordination_number": 4.4, "oxygen_bond_angstrom": 2.035, "share_of_its_oxygens_on_Si": 0.43, "share_of_its_oxygens_on_Hf": 0.39}, "V": {"effective_coordination_number": 3.86, "oxygen_bond_angstrom": 1.725, "share_of_its_oxygens_on_Si": 0.0, "share_of_its_oxygens_on_Hf": 0.62}}, "Si_O_Si_bridges": 44, "oxygens_on_one_Si": 8, "O_O_bonds": 0}, "structure_from_the_learned_potentials": {"cell_angstrom": [10.5, 10.5, 29.0], "elements": "O Si O O O Si Si Si Si O O Si O O Si O O Si O O O Si O O O O O Si Si Si O O O O O Si O Si O Si O O O Si Si O O O Si Si O O Si O Si O O O O O O Si O O Si O O O O O O Si Hf O O Hf O Hf O Hf O O Hf O Hf O O O O O Hf Hf Hf O O Hf O O O Hf O Hf O Hf O O O O Hf Hf Hf Hf O Hf O O O Hf O O O O O Hf O Hf O O O O Hf O O O O Hf O O O O O Hf O O O Sc O V Sc O V Sc O O O Sc O Sc O O O O Sc O O O", "tags": "0001011010000111101011011110001101000101110000011001111010000110010101112222112111222211111122212211222211112211122221122121221111122111212222111111111111111111111111", "positions_angstrom": [[9.705, 2.914, 5.284], [5.353, 4.503, 6.695], [2.316, 9.972, 5.809], [3.036, 5.667, 11.715], [0.91, 6.389, 7.625], [9.528, 5.107, 11.724], [6.294, 0.595, 11.369], [0.956, 6.766, 6.026], [2.198, 7.077, 11.736], [6.154, 0.969, 7.891], [7.594, 1.298, 5.722], [10.492, 2.656, 8.435], [0.578, 3.699, 7.339], [7.657, 1.369, 10.894], [4.556, 2.743, 10.763], [1.61, 7.141, 10.162], [2.349, 10.209, 10.157], [9.18, 1.547, 6.061], [5.561, 10.302, 10.127], [6.654, 5.392, 6.316], [8.52, 3.79, 11.763], [2.559, 9.828, 11.742], [1.204, 1.643, 8.812], [1.083, 9.861, 12.403], [7.608, 8.32, 10.588], [5.302, 1.81, 11.838], [5.663, 3.908, 10.637], [7.882, 5.614, 7.321], [3.874, 9.891, 6.346], [2.011, 6.292, 8.81], [0.603, 4.554, 11.55], [6.469, 6.222, 10.062], [5.508, 2.968, 6.178], [6.058, 0.925, 16.448], [10.183, 0.298, 5.711], [0.75, 9.684, 6.274], [4.953, 0.424, 5.643], [7.905, 7.021, 9.72], [9.308, 1.839, 7.659], [2.136, 4.513, 11.014], [10.242, 10.27, 10.207], [3.429, 0.308, 12.606], [0.666, 5.363, 5.202], [6.073, 1.426, 6.325], [3.725, 6.947, 6.508], [9.153, 5.271, 6.476], [5.13, 4.514, 8.316], [2.164, 4.75, 9.401], [8.943, 2.37, 11.104], [10.303, 4.247, 6.018], [4.221, 5.457, 6.05], [9.723, 2.978, 9.803], [1.037, 0.066, 9.25], [9.066, 9.62, 12.639], [6.27, 4.75, 9.419], [3.804, 10.355, 7.91], [9.978, 1.535, 12.032], [2.442, 7.147, 5.572], [4.506, 8.368, 6.271], [0.769, 9.697, 7.908], [0.193, 8.203, 5.808], [10.183, 10.419, 11.844], [6.286, 10.01, 12.557], [7.91, 7.113, 7.972], [4.909, 0.551, 8.859], [1.194, 7.016, 12.954], [7.689, 4.542, 8.542], [4.254, 1.946, 9.41], [3.37, 6.848, 8.104], [3.242, 8.335, 11.825], [9.097, 6.107, 10.463], [8.627, 8.978, 14.088], [1.005, 6.67, 23.359], [0.996, 2.668, 21.791], [1.004, 5.193, 21.975], [4.502, 1.416, 23.371], [9.73, 8.884, 20.018], [0.891, 2.623, 19.6], [2.754, 5.519, 23.791], [9.626, 0.062, 18.529], [8.047, 1.3, 18.181], [9.773, 1.247, 20.089], [6.252, 4.079, 22.265], [6.254, 0.268, 23.798], [1.001, 1.413, 23.371], [8.0, 10.446, 21.977], [3.752, 6.42, 16.036], [4.698, 1.921, 14.548], [2.754, 9.046, 20.213], [2.733, 3.686, 20.102], [6.633, 5.32, 17.769], [4.66, 3.028, 19.669], [8.003, 6.669, 23.362], [4.499, 7.917, 21.784], [1.002, 10.448, 21.97], [9.867, 5.214, 17.677], [2.751, 2.71, 23.746], [7.998, 2.669, 21.786], [2.402, 1.076, 19.404], [1.106, 7.898, 19.65], [6.255, 7.959, 23.739], [8.002, 1.418, 23.37], [4.504, 10.444, 21.982], [2.752, 4.077, 22.27], [9.797, 3.832, 20.11], [6.248, 1.529, 19.941], [3.135, 3.577, 16.275], [5.99, 6.809, 19.121], [6.252, 9.331, 22.267], [9.752, 9.334, 22.256], [6.228, 0.297, 18.367], [5.043, 2.797, 16.31], [0.283, 1.511, 17.763], [4.503, 6.664, 23.366], [2.746, 7.962, 23.736], [9.745, 2.713, 23.747], [7.998, 7.919, 21.777], [2.666, 5.293, 17.395], [1.477, 2.106, 14.475], [9.754, 5.524, 23.789], [4.502, 5.193, 21.976], [4.615, 1.844, 18.11], [9.753, 7.964, 23.726], [4.448, 7.986, 19.637], [4.499, 2.665, 21.786], [2.751, 9.33, 22.262], [3.068, 3.171, 11.424], [1.062, 3.886, 17.913], [7.622, 7.723, 13.617], [6.176, 9.177, 20.133], [7.797, 7.931, 19.564], [9.754, 0.269, 23.787], [6.253, 5.518, 23.79], [4.339, 9.551, 18.269], [7.864, 9.359, 18.202], [8.052, 2.677, 19.666], [2.748, 0.267, 23.79], [0.307, 6.29, 19.04], [8.002, 5.196, 21.974], [1.005, 7.918, 21.773], [6.25, 2.71, 23.74], [9.751, 4.081, 22.27], [6.392, 4.046, 20.106], [9.054, 5.567, 15.83], [7.759, 10.049, 14.893], [1.561, 2.276, 16.361], [9.835, 8.31, 14.901], [5.052, 7.151, 15.209], [3.065, 2.005, 13.446], [9.267, 5.676, 13.214], [2.67, 10.353, 18.278], [5.885, 0.066, 14.686], [4.884, 8.819, 15.0], [8.155, 3.981, 18.045], [6.474, 6.782, 16.178], [6.377, 8.014, 12.138], [8.336, 6.477, 18.335], [7.547, 5.716, 14.626], [5.48, 6.447, 13.698], [1.096, 9.404, 18.229], [1.049, 5.931, 16.384], [6.396, 4.238, 15.908], [0.132, 6.577, 14.609], [2.641, 0.536, 16.774], [2.946, 6.802, 18.872], [4.752, 4.468, 18.082]]}, "structure_after_r2SCAN": {"cell_angstrom": [10.5, 10.5, 29.0], "elements": "O Si O O O Si Si Si Si O O Si O O Si O O Si O O O Si O O O O O Si Si Si O O O O O Si O Si O Si O O O Si Si O O O Si Si O O Si O Si O O O O O O Si O O Si O O O O O O Si Hf O O Hf O Hf O Hf O O Hf O Hf O O O O O Hf Hf Hf O O Hf O O O Hf O Hf O Hf O O O O Hf Hf Hf Hf O Hf O O O Hf O O O O O Hf O Hf O O O O Hf O O O O Hf O O O O O Hf O O O Sc O V Sc O V Sc O O O Sc O Sc O O O O Sc O O O", "tags": "0001011010000111101011011110001101000101110000011001111010000110010101112222112111222211111122212211222211112211122221122121221111122111212222111111111111111111111111", "positions_angstrom": [[9.705, 2.914, 5.284], [5.353, 4.503, 6.695], [2.316, 9.972, 5.809], [2.965, 5.79, 11.759], [0.91, 6.389, 7.625], [9.52, 5.262, 11.738], [6.312, 0.794, 11.314], [0.956, 6.766, 6.026], [2.175, 7.226, 11.653], [6.154, 0.969, 7.891], [7.594, 1.298, 5.722], [10.492, 2.656, 8.435], [0.578, 3.699, 7.339], [7.594, 1.617, 10.732], [4.514, 2.861, 10.654], [1.642, 7.241, 10.082], [2.396, 10.294, 10.178], [9.18, 1.547, 6.061], [5.575, 10.383, 10.166], [6.654, 5.392, 6.316], [8.528, 3.936, 11.767], [2.615, 9.986, 11.791], [1.204, 1.643, 8.812], [1.147, 10.213, 12.436], [7.771, 8.408, 10.536], [5.242, 1.941, 11.766], [5.621, 4.023, 10.628], [7.882, 5.614, 7.321], [3.874, 9.891, 6.346], [2.011, 6.292, 8.81], [0.572, 4.651, 11.613], [6.499, 6.292, 9.993], [5.508, 2.968, 6.178], [6.62, 1.664, 16.353], [10.183, 0.298, 5.711], [0.75, 9.684, 6.274], [4.953, 0.424, 5.643], [7.929, 7.076, 9.691], [9.308, 1.839, 7.659], [2.1, 4.605, 11.081], [10.282, 10.318, 10.188], [3.546, 0.39, 12.675], [0.666, 5.363, 5.202], [6.073, 1.426, 6.325], [3.725, 6.947, 6.508], [9.153, 5.271, 6.476], [5.13, 4.514, 8.316], [2.139, 4.789, 9.455], [8.908, 2.538, 11.058], [10.303, 4.247, 6.018], [4.221, 5.457, 6.05], [9.765, 3.078, 9.789], [1.088, 0.073, 9.24], [9.191, 9.594, 12.558], [6.279, 4.818, 9.403], [3.804, 10.355, 7.91], [9.839, 1.624, 12.019], [2.442, 7.147, 5.572], [4.506, 8.368, 6.271], [0.769, 9.697, 7.908], [0.193, 8.203, 5.808], [10.231, 10.562, 11.785], [6.568, 10.375, 12.59], [7.91, 7.113, 7.972], [4.909, 0.551, 8.859], [1.042, 7.258, 12.741], [7.689, 4.542, 8.542], [4.253, 1.983, 9.348], [3.37, 6.848, 8.104], [3.187, 8.468, 11.85], [9.13, 6.168, 10.412], [9.163, 9.505, 14.304], [1.606, 7.636, 23.224], [1.597, 3.633, 21.656], [1.605, 6.159, 21.84], [5.104, 2.382, 23.237], [10.367, 9.761, 19.855], [1.483, 3.475, 19.508], [3.355, 6.485, 23.656], [10.227, 0.906, 18.384], [8.64, 2.123, 18.083], [10.374, 2.126, 19.955], [6.853, 5.045, 22.13], [6.856, 1.233, 23.663], [1.602, 2.378, 23.236], [8.602, 11.412, 21.842], [4.044, 7.263, 15.921], [5.182, 2.427, 14.399], [3.345, 9.994, 20.088], [3.274, 4.633, 19.978], [7.119, 6.088, 17.96], [5.185, 3.939, 19.542], [8.604, 7.634, 23.227], [5.1, 8.882, 21.649], [1.604, 11.414, 21.835], [10.391, 5.995, 17.638], [3.352, 3.675, 23.611], [8.599, 3.635, 21.651], [3.053, 2.022, 19.269], [1.771, 8.798, 19.48], [6.856, 8.925, 23.604], [8.603, 2.383, 23.235], [5.105, 11.41, 21.848], [3.354, 5.043, 22.135], [10.391, 4.76, 19.967], [6.856, 2.456, 19.866], [3.665, 4.395, 16.308], [6.615, 7.721, 19.166], [6.853, 10.296, 22.132], [10.353, 10.299, 22.121], [6.833, 1.17, 18.319], [5.458, 3.423, 16.119], [0.906, 2.284, 17.611], [5.104, 7.629, 23.232], [3.347, 8.928, 23.602], [10.346, 3.679, 23.613], [8.599, 8.884, 21.642], [3.086, 6.163, 17.393], [1.998, 2.888, 14.325], [10.355, 6.49, 23.654], [5.103, 6.158, 21.841], [5.272, 2.722, 18.021], [10.354, 8.93, 23.592], [5.053, 8.943, 19.526], [5.1, 3.631, 21.651], [3.352, 10.296, 22.127], [3.072, 3.273, 11.386], [1.559, 4.664, 17.849], [8.128, 8.216, 14.239], [6.786, 10.153, 19.987], [8.407, 8.828, 19.46], [10.355, 1.235, 23.652], [6.854, 6.483, 23.655], [4.911, 10.479, 18.134], [8.474, 10.179, 18.042], [8.648, 3.51, 19.559], [3.349, 1.233, 23.655], [1.18, 7.158, 18.664], [8.603, 6.162, 21.839], [1.606, 8.884, 21.638], [6.851, 3.676, 23.606], [10.352, 5.047, 22.136], [6.966, 4.984, 19.934], [9.429, 6.266, 15.868], [8.452, 10.873, 14.795], [2.028, 3.216, 16.189], [10.517, 9.004, 14.97], [5.482, 7.874, 15.258], [3.488, 2.196, 13.372], [9.204, 5.965, 13.157], [3.279, 11.309, 18.095], [6.5, 0.716, 14.665], [5.463, 9.554, 15.162], [8.69, 4.761, 17.965], [6.741, 7.374, 16.353], [7.214, 8.474, 12.439], [8.966, 7.247, 18.437], [7.843, 6.172, 14.73], [5.96, 7.149, 13.735], [1.769, 10.279, 18.056], [1.473, 6.448, 16.162], [6.812, 4.828, 15.921], [0.371, 7.093, 14.594], [3.314, 1.538, 16.608], [3.597, 7.772, 18.773], [5.168, 5.464, 18.145]]}, "run_times": ["melt and quench of 2 cells with the learned potential PET-MAD, 64 runs (166 atoms): 2,687 to 6,491 s each on 4 vCPUs (AMD EPYC, Intel Xeon).", "r²SCAN relaxation, 128 runs (166 atoms): 112 to 1,077 s each on 16 vCPUs (AMD EPYC, Intel Xeon).", "HSE06 single point, 4 runs (166 atoms): 555 to 1,062 s each on 16 vCPUs (AMD EPYC, Intel Xeon)."]}